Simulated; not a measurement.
{"formula": "NH4B3H8", "space_group": "Cmcm", "property": "refractive index and optical absorption", "method": {"name": "r²SCAN+rVV10 by independent particles, moved to HSE06's gap, without excitons, local fields, phonons or spin–orbit coupling", "program": "dft", "known_error": "In our tests on three crystals of molecules or rare-gas atoms the refractive index was 6 to 9% too high, partly because their relaxed cells are denser than the measured ones."}, "notes": ["The onsets rest on HSE06's gap, which is too narrow in such crystals, and leave out excitons, which lower a real edge and so take back much of that error, or reverse it. In our two tests, that gap lay 0.3 and 0.4 eV above the measured edge of absorption.", "Coordinates of k are in the reciprocal axes of the conventional cell.", "The remaining notes are on the crystal's structure and ground state.", "In a crystal of molecules, the gap in r²SCAN+rVV10 was typically 35 to 45% narrower than by G₀W₀ in our tests."], "values": {"refractive_index_at_long_wavelengths": 1.65, "electronic_permittivity": 2.71, "refractive_index_at_589_nm": 1.66, "refractive_index_at_589_nm_by_polarisation": {"along a": 1.62, "along b": 1.67, "along c": 1.7}, "birefringence_at_long_wavelengths": 0.081, "birefringence_at_589_nm": 0.087, "abbe_number": 49, "onset_of_direct_absorption_at_1_per_μm_eV": 7.05, "onset_above_band_gap_eV": 0.3, "onset_of_direct_absorption_at_10_per_μm_eV": 7.45, "direct_absorption_at_589_nm_per_μm": 0, "efficiency_of_an_ideal_solar_cell_0.5_μm_thick_by_direct_absorption_percent": 0.0}, "structure": {"cell": {"a": 6.782, "b": 8.241, "c": 8.245}, "sites": [["N", "4c", 0, 0.199, 0.25], ["H", "8f", 0, 0.1282, 0.1479], ["H", "8f", 0, 0.3394, 0.578], ["H", "8g", 0.1234, 0.2709, 0.25], ["H", "8g", 0.1494, 0.5361, 0.25], ["H", "16h", 0.1501, 0.1396, 0.5902], ["B", "4c", 0, 0.6142, 0.25], ["B", "8f", 0, 0.2, 0.6411]], "relaxed_in": "r²SCAN+rVV10", "starting_structure": "a measured one from the Crystallography Open Database"}, "ground_state": {"method": "r²SCAN+rVV10", "program": "dft", "energy_above_hull_meV_per_atom": 58, "magnetic_order": "none"}, "notes_on_the_results": {"notes": ["Every transition is moved up by 0.95 eV, which makes the least direct gap 6.94 eV, as in HSE06. The band gap in HSE06 is 6.76 eV, and without phonons nothing is absorbed between the two.", "The transition across r²SCAN+rVV10's least direct gap, at the zone-boundary point k = (0, 1, 0), is forbidden or nearly so: its Kane energy 2|p|²/m is under 0.01 eV. The first transition at that point whose mean Kane energy is 1 eV or more lies 1.68 eV higher.", "Some polarisation reaches 1 per μm at 7.03 eV, and at 7.22 eV all of them do, a spread of 0.19 eV. By axis, it is first reached at 7.22 eV along a, 7.10 eV along b and 7.03 eV along c.", "Up to 14 eV, the mean ε₂, smoothed by 0.1 eV, has a peak of 5.9 at 9.9 eV.", "The remaining notes are on the crystal's structure and ground state.", "Its volume ends 7% smaller than in the measured structure from which it began. The calculation leaves out thermal and zero-point expansion."]}, "run_times": {"this_property": ["HSE06 single point with band energies (32 atoms, 32 k-points, bands at 2 k-points): 12 s on 16 vCPUs (AMD EPYC).", "r²SCAN+rVV10 single point with independent-particle optics (32 atoms, 72 k-points, 36-point k-mesh for the optics, 95 bands, k·p interpolation between the k-points): 45 s on 4 vCPUs (AMD EPYC).", "r²SCAN+rVV10 single point with independent-particle optics (32 atoms, 72 k-points, 1 k-point for the optics, 50 empty bands): 14 s on 4 vCPUs (AMD EPYC).", "Together these used 7.1 vCPU-minutes."]}}